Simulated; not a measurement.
{"formula": "K2HgPdBr6", "space_group": "P2_1/c", "property": "electric field gradients and quadrupole couplings", "method": {"name": "r²SCAN+rVV10", "program": "dft", "known_error": "These runs use's own PAW data, which differ from the ground state's."}, "notes": ["The gradients are for atoms at rest. Vzz is the tensor's principal value of largest size. A coupling is the size of eQVzz/h, for the isotope's tabulated quadrupole moment Q (Stone, IAEA, INDC(NDS)-0833, 2021). A site's number counts its element's sites in the structure's order.", "Spin–orbit coupling is left out, which can move the gradients at and beside Hg. In our tests it moved some heavy elements' by next to nothing, and Bi's in Bi₂Se₃ by over half.", "We haven't compared a gradient at Hg with measurement, so the known error doesn't cover it.", "The remaining notes are on the crystal's structure and ground state.", "In our tests on compounds of Rh, Ir, Pd, Pt or Au with oxygen or a halogen, the gap in r²SCAN+rVV10 was typically 30 to 50% narrower than HSE06's, which may itself be too wide."], "structure": {"cell": {"a": 7.827, "b": 7.541, "c": 12.807, "beta": 125.06}, "sites": [["K", "4e", 0.2282, 0.0526, 0.7431], ["Hg", "2a", 0, 0, 0], ["Pd", "2d", 0.5, 0, 0.5], ["Br", "4e", 0.15, 0.2613, 0.9587], ["Br", "4e", 0.2638, 0.7563, 0.9427], ["Br", "4e", 0.3789, 0.0336, 0.2762]], "relaxed_in": "r²SCAN+rVV10", "starting_structure": "a calculated one from the Alexandria database"}, "values": {"sites": {"K": {"Vzz_1e21_V_per_m2": -0.82, "asymmetry": 0.59, "isotope": "39K", "quadrupole_coupling_size_MHz": 1.19, "highest_NQR_line_MHz": 0.631}, "Hg": {"Vzz_1e21_V_per_m2": -43.8, "asymmetry": 0.19, "Vzz_axis": "towards a neighbouring Br", "isotope": "201Hg", "quadrupole_coupling_size_MHz": 410, "highest_NQR_line_MHz": 206}, "Pd": {"Vzz_1e21_V_per_m2": null}, "Br1": {"Vzz_1e21_V_per_m2": 46.3, "asymmetry": 0.09, "isotope": "79Br", "quadrupole_coupling_size_MHz": 346, "highest_NQR_line_MHz": 173}, "Br2": {"Vzz_1e21_V_per_m2": 39.3, "asymmetry": 0.12, "isotope": "79Br", "quadrupole_coupling_size_MHz": 294, "highest_NQR_line_MHz": 147}, "Br3": {"Vzz_1e21_V_per_m2": 38.9, "asymmetry": 0.21, "isotope": "79Br", "quadrupole_coupling_size_MHz": 290, "highest_NQR_line_MHz": 146}}}, "ground_state": {"method": "r²SCAN+rVV10", "program": "dft", "energy_above_hull_meV_per_atom": 18, "magnetic_order": "none"}, "notes_on_the_results": {"notes": ["In 10²¹ V/m², Vzz comes out as −19.9 (asymmetry 0.01) at Pd. That isn't given as a value, since it's what is left of large parts that cancel, on which our codes have disagreed."]}, "run_times": {"this_property": ["r²SCAN+rVV10 single point with electric field gradients (20 atoms, 72 k-points): 23 s on 4 vCPUs (Intel Xeon)."]}}